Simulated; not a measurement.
{"formula": "FeHfCl6", "space_group": "C2/c", "property": "Bader charges", "method": {"name": "r²SCAN+U+rVV10 (U = 2.5 eV on Fe), with Bader's analysis of the density", "program": "our DFT code", "known_error": "In our tests on over 100 crystals, our DFT code's and VASP's mean charges of an element differed by 0.01 e in the median, and by about 0.3 e at most, in perchlorates, where our DFT code's match a calculation with all the electrons."}, "notes": ["A Bader charge is not an oxidation state: in a salt it's usually smaller, and in an alloy it also counts how the atoms share the space.", "Our own script averages the atoms' charges, and gives any maximum of the density on a bond between two like atoms of a non-metal or metalloid to those atoms.", "The values leave out spin–orbit coupling.", "The remaining notes are on the crystal's structure and ground state.", "The crystal's structure is within 0.1 Å of space group P-31c.", "In our tests on five chlorides and bromides, the gap in r²SCAN with a U was up to 1.5 eV too narrow.", "r²SCAN+U+rVV10 can choose the wrong magnetic order, or give one to a crystal that really has none.", "With a U, an order of the d orbitals can distort a crystal far more than it really does."], "caution": "The crystal's structure or ground state is in some doubt; see the notes after the results.", "values": {"mean_charges_e": {"Fe": 1.37, "Hf": 2.5, "Cl": -0.64}, "mean_basin_volumes_Å3": {"Fe": 10.8, "Hf": 11.4, "Cl": 29.3}}, "structure": {"cell": {"a": 6.262, "b": 10.839, "c": 11.688, "beta": 90.21}, "sites": [["Fe", "4e", 0, 0.0005, 0.25], ["Hf", "4e", 0, 0.3363, 0.25], ["Cl", "8f", 0.1467, 0.1691, 0.3695], ["Cl", "8f", 0.1721, 0.4893, 0.3724], ["Cl", "8f", 0.1773, 0.1581, 0.8695]], "relaxed_in": "r²SCAN+U+rVV10 (U = 2.5 eV on Fe)", "starting_structure": "a measured one from the Crystallography Open Database"}, "ground_state": {"method": "r²SCAN+U+rVV10", "program": "our DFT code", "energy_above_hull_meV_per_atom": 0, "magnetic_order": "antiferromagnetic", "kind_of_order_is_decided_in_this_method": false}, "notes_on_the_results": {"notes": ["The remaining notes are on the crystal's structure and ground state.", "The crystal's relaxation began in space group P-31c with 16 atoms in the primitive cell, and didn't keep that symmetry.", "The magnetic order is undecided, since the lowest states are too close to rank with confidence."]}, "run_times": {"this_property": ["Our DFT code, r²SCAN+U+rVV10 single point with Bader charges (16 atoms, 108 k-points, spin-polarised): 60 s on 16 vCPUs (AMD EPYC)."]}}